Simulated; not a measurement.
{"series": "the dangling bonds of one stack, in a stack of SiO₂ on Si(001) (model 3)", "what_changes": "its site", "about": "These values are gathered from the members' own records, and the series may have further members that aren't given here. A pair of members is compared in the methods that have both. The methods disagree on it if two put it in opposite orders, each by more than any stated margin, and it's otherwise too close to tell if one is within that margin. Signs are counted likewise. A percentage is null where the mean size is within the margin. Agreement between methods doesn't show that they're right.", "quantities": [{"quantity": "the level 0/−1, in eV over the valence edge of Si", "methods_and_checks": ["Plane-wave PAW DFT, with waves that fade out about a cutoff of 510 eV and end at 561, the one k-point (¼, ¼, ¼) and 0.01 eV of Gaussian smearing. The meta-GGA r²SCAN and the screened hybrid HSE06 each relaxed all the atoms, at a fixed lattice. Each cell is a periodic stack of 200 to 350 atoms or so, and a charge's images are corrected for in a model of layered dielectrics. Each charge has the lowest form that a search found near that site with the charge kept at the defect. Where a level lies outside the stack's gap, one of its charges is only metastable, and may lie several eV over a form that gives its carrier to the bands. A layer's band edges are calculated apart, in the same functional on a k-mesh, and lined up by the potential at its inner atoms. They are the bulk material's, and lack a thin layer's confinement, though a monolayer's are those of the lone sheet. A crystal's have r²SCAN's shift from spin–orbit coupling, which nothing else has, and a glass's lie in the tails of its bands. Against 10 measured levels of dangling bonds at Si and SiC under SiO₂, HSE06 was 0.58 eV off on average (28% of the gap). That failed our check, as it did no better between like cases than predicting no change. On Si its +1/0 levels were on average 0.31 eV too low (28%), and its 0/−1 levels 0.13 eV too high (12%). On SiC those of a C adatom over a second-layer C, which may not be the measured centre, were 2.01 eV too high (62%). Against 46 measured levels of main-group defects in bulk crystals, placed in the middle of such stacks' channels, HSE06 gave a value for 43, and was 0.13 eV off on average (7% of the gap). That missed our marks, but beat predicting no change between like cases. Against 24 measured levels of transition metals placed likewise, HSE06 was 0.18 eV off on average (13% of the gap). That passed our check. Against 9 measured levels in insulators, which are less surely assigned, HSE06 gave a value for 7, and was 0.54 eV off on average (8% of the insulator's calculated gap), mostly too low. That missed our marks, but beat predicting no change between like cases. Against 36 measured valence offsets at insulators, HSE06 was 0.73 eV off on average (36% of their size), mostly too low. That missed our marks, but beat predicting no change between like cases. HSE06's isotropic hyperfine couplings were a median of 22% from 9 measured ones. That missed our marks, but beat predicting no change between like cases. On SiO₂ on Si(001) (model 3): The disorder of so small a cell leaves a built-in field of about 0.5 V/nm in the film, in HSE06, which shifts its levels with depth."], "members": [{"member": "a dangling bond on O, backed by one Si, 5.4 Å into the amorphous SiO₂ from interface 1, Si(001) under SiO₂ (at H115)", "HSE06": -0.1, "HISS": 0.18, "TASK": -0.59}, {"member": "a dangling bond on Si, backed by three O, 3.6 Å into the amorphous SiO₂ from interface 2, Si(001) under SiO₂ (at H113)", "note": "In r²SCAN the search found a lower electronic state for charge −1, whose energy is given without a relaxation of its own. In charge 0 the atoms ended in different forms in HSE06 and r²SCAN, so part of their difference is one of structure.", "TASK": 1.78}, {"member": "a dangling bond on Si, backed by three Si (a centre of the Pb family), 0.9 Å into the Si from interface 1, Si(001) under SiO₂ (at H106)", "HSE06": 0.85, "HISS": 1.19, "TASK": 0.57, "r²SCAN": 0.59}, {"member": "a dangling bond on Si, backed by three Si (a model of the Pb1 centre), 1.1 Å into the Si from interface 1, Si(001) under SiO₂ (at H109)", "HSE06": 1.08, "HISS": 1.42, "TASK": 0.89, "r²SCAN": 0.83}, {"member": "a dangling bond on Si, backed by three Si, 0.9 Å into the Si from interface 2, Si(001) under SiO₂ (at H110)", "HSE06": 0.94, "HISS": 1.28, "TASK": 0.77, "r²SCAN": 0.67}, {"member": "a dangling bond on Si, backed by two Si and one O, 0.8 Å into the Si from interface 2, Si(001) under SiO₂ (at H111)", "HSE06": 1.3, "HISS": 1.72, "TASK": 1.26, "r²SCAN": 1.11}]}, {"quantity": "the formation energy of charge 0, in eV, from the site with its H, with atoms exchanged with their elements", "methods_and_checks": ["Plane-wave PAW DFT, with waves that fade out about a cutoff of 510 eV and end at 561, the one k-point (¼, ¼, ¼) and 0.01 eV of Gaussian smearing. The meta-GGA r²SCAN and the screened hybrid HSE06 each relaxed all the atoms, at a fixed lattice. Each cell is a periodic stack of 200 to 350 atoms or so, and a charge's images are corrected for in a model of layered dielectrics. Each charge has the lowest form that a search found near that site with the charge kept at the defect. Where a level lies outside the stack's gap, one of its charges is only metastable, and may lie several eV over a form that gives its carrier to the bands. A layer's band edges are calculated apart, in the same functional on a k-mesh, and lined up by the potential at its inner atoms. They are the bulk material's, and lack a thin layer's confinement, though a monolayer's are those of the lone sheet. A crystal's have r²SCAN's shift from spin–orbit coupling, which nothing else has, and a glass's lie in the tails of its bands. Against 10 measured levels of dangling bonds at Si and SiC under SiO₂, HSE06 was 0.58 eV off on average (28% of the gap). That failed our check, as it did no better between like cases than predicting no change. On Si its +1/0 levels were on average 0.31 eV too low (28%), and its 0/−1 levels 0.13 eV too high (12%). On SiC those of a C adatom over a second-layer C, which may not be the measured centre, were 2.01 eV too high (62%). Against 46 measured levels of main-group defects in bulk crystals, placed in the middle of such stacks' channels, HSE06 gave a value for 43, and was 0.13 eV off on average (7% of the gap). That missed our marks, but beat predicting no change between like cases. Against 24 measured levels of transition metals placed likewise, HSE06 was 0.18 eV off on average (13% of the gap). That passed our check. Against 9 measured levels in insulators, which are less surely assigned, HSE06 gave a value for 7, and was 0.54 eV off on average (8% of the insulator's calculated gap), mostly too low. That missed our marks, but beat predicting no change between like cases. Against 36 measured valence offsets at insulators, HSE06 was 0.73 eV off on average (36% of their size), mostly too low. That missed our marks, but beat predicting no change between like cases. HSE06's isotropic hyperfine couplings were a median of 22% from 9 measured ones. That missed our marks, but beat predicting no change between like cases. On SiO₂ on Si(001) (model 3): The disorder of so small a cell leaves a built-in field of about 0.5 V/nm in the film, in HSE06, which shifts its levels with depth."], "members": [{"member": "a dangling bond on O, backed by one Si, 5.4 Å into the amorphous SiO₂ from interface 1, Si(001) under SiO₂ (at H115)", "HSE06": 3.16, "HISS": 3.19}, {"member": "a dangling bond on Si, backed by three O, 3.6 Å into the amorphous SiO₂ from interface 2, Si(001) under SiO₂ (at H113)", "note": "In r²SCAN the search found a lower electronic state for charge −1, whose energy is given without a relaxation of its own. In charge 0 the atoms ended in different forms in HSE06 and r²SCAN, so part of their difference is one of structure.", "HSE06": 1.97, "HISS": 2.04, "r²SCAN": 1.88}, {"member": "a dangling bond on Si, backed by three Si (a centre of the Pb family), 0.9 Å into the Si from interface 1, Si(001) under SiO₂ (at H106)", "HSE06": 1.17, "HISS": 1.24, "r²SCAN": 1.11}, {"member": "a dangling bond on Si, backed by three Si (a model of the Pb1 centre), 1.1 Å into the Si from interface 1, Si(001) under SiO₂ (at H109)", "HSE06": 1.05, "HISS": 1.12, "r²SCAN": 0.99}, {"member": "a dangling bond on Si, backed by three Si, 0.9 Å into the Si from interface 2, Si(001) under SiO₂ (at H110)", "HSE06": 1.1, "HISS": 1.17, "r²SCAN": 1.05}, {"member": "a dangling bond on Si, backed by two Si and one O, 0.8 Å into the Si from interface 2, Si(001) under SiO₂ (at H111)", "HSE06": 1.07, "HISS": 1.14, "r²SCAN": 1.03}], "agreement": {"margin": 0.05, "all methods": {"on_each_member's_sign": {"agree": 6, "disagree": 0}, "on_each_pair's_order": {"agree": 12, "disagree": 0, "too_close_to_tell": 3}}, "HISS against HSE06": {"on_each_member's_sign": {"agree": 6, "disagree": 0}, "on_each_pair's_order": {"agree": 12, "disagree": 0, "too_close_to_tell": 3}, "mean_difference": 0.0633, "mean_absolute_difference_as_percent_of_the_mean_size": 4.0, "mean_absolute_difference_in_changes_between_members_as_percent_of_their_mean_size": 1.5}, "r²SCAN against HSE06": {"on_each_member's_sign": {"agree": 5, "disagree": 0}, "on_each_pair's_order": {"agree": 7, "disagree": 0, "too_close_to_tell": 3}, "mean_difference": -0.06, "mean_absolute_difference_as_percent_of_the_mean_size": 4.7, "mean_absolute_difference_in_changes_between_members_as_percent_of_their_mean_size": 5.7}}}, {"quantity": "the formation energy of charge −1, in eV, from the site with its H, with atoms exchanged with their elements and the Fermi level at the valence edge of Si", "methods_and_checks": ["Plane-wave PAW DFT, with waves that fade out about a cutoff of 510 eV and end at 561, the one k-point (¼, ¼, ¼) and 0.01 eV of Gaussian smearing. The meta-GGA r²SCAN and the screened hybrid HSE06 each relaxed all the atoms, at a fixed lattice. Each cell is a periodic stack of 200 to 350 atoms or so, and a charge's images are corrected for in a model of layered dielectrics. Each charge has the lowest form that a search found near that site with the charge kept at the defect. Where a level lies outside the stack's gap, one of its charges is only metastable, and may lie several eV over a form that gives its carrier to the bands. A layer's band edges are calculated apart, in the same functional on a k-mesh, and lined up by the potential at its inner atoms. They are the bulk material's, and lack a thin layer's confinement, though a monolayer's are those of the lone sheet. A crystal's have r²SCAN's shift from spin–orbit coupling, which nothing else has, and a glass's lie in the tails of its bands. Against 10 measured levels of dangling bonds at Si and SiC under SiO₂, HSE06 was 0.58 eV off on average (28% of the gap). That failed our check, as it did no better between like cases than predicting no change. On Si its +1/0 levels were on average 0.31 eV too low (28%), and its 0/−1 levels 0.13 eV too high (12%). On SiC those of a C adatom over a second-layer C, which may not be the measured centre, were 2.01 eV too high (62%). Against 46 measured levels of main-group defects in bulk crystals, placed in the middle of such stacks' channels, HSE06 gave a value for 43, and was 0.13 eV off on average (7% of the gap). That missed our marks, but beat predicting no change between like cases. Against 24 measured levels of transition metals placed likewise, HSE06 was 0.18 eV off on average (13% of the gap). That passed our check. Against 9 measured levels in insulators, which are less surely assigned, HSE06 gave a value for 7, and was 0.54 eV off on average (8% of the insulator's calculated gap), mostly too low. That missed our marks, but beat predicting no change between like cases. Against 36 measured valence offsets at insulators, HSE06 was 0.73 eV off on average (36% of their size), mostly too low. That missed our marks, but beat predicting no change between like cases. HSE06's isotropic hyperfine couplings were a median of 22% from 9 measured ones. That missed our marks, but beat predicting no change between like cases. On SiO₂ on Si(001) (model 3): The disorder of so small a cell leaves a built-in field of about 0.5 V/nm in the film, in HSE06, which shifts its levels with depth."], "members": [{"member": "a dangling bond on O, backed by one Si, 5.4 Å into the amorphous SiO₂ from interface 1, Si(001) under SiO₂ (at H115)", "HSE06": 3.05, "HISS": 3.37, "r²SCAN": 2.66}, {"member": "a dangling bond on Si, backed by three O, 3.6 Å into the amorphous SiO₂ from interface 2, Si(001) under SiO₂ (at H113)", "note": "In r²SCAN the search found a lower electronic state for charge −1, whose energy is given without a relaxation of its own. In charge 0 the atoms ended in different forms in HSE06 and r²SCAN, so part of their difference is one of structure.", "HSE06": 3.82, "HISS": 4.31}, {"member": "a dangling bond on Si, backed by three Si (a centre of the Pb family), 0.9 Å into the Si from interface 1, Si(001) under SiO₂ (at H106)", "HSE06": 2.02, "HISS": 2.43, "r²SCAN": 1.7}, {"member": "a dangling bond on Si, backed by three Si (a model of the Pb1 centre), 1.1 Å into the Si from interface 1, Si(001) under SiO₂ (at H109)", "HSE06": 2.13, "HISS": 2.53, "r²SCAN": 1.82}, {"member": "a dangling bond on Si, backed by three Si, 0.9 Å into the Si from interface 2, Si(001) under SiO₂ (at H110)", "HSE06": 2.04, "HISS": 2.44, "r²SCAN": 1.73}, {"member": "a dangling bond on Si, backed by two Si and one O, 0.8 Å into the Si from interface 2, Si(001) under SiO₂ (at H111)", "HSE06": 2.36, "HISS": 2.86, "r²SCAN": 2.15}]}, {"quantity": "the level +1/0, in eV over the valence edge of Si", "methods_and_checks": ["Plane-wave PAW DFT, with waves that fade out about a cutoff of 510 eV and end at 561, the one k-point (¼, ¼, ¼) and 0.01 eV of Gaussian smearing. The meta-GGA r²SCAN and the screened hybrid HSE06 each relaxed all the atoms, at a fixed lattice. Each cell is a periodic stack of 200 to 350 atoms or so, and a charge's images are corrected for in a model of layered dielectrics. Each charge has the lowest form that a search found near that site with the charge kept at the defect. Where a level lies outside the stack's gap, one of its charges is only metastable, and may lie several eV over a form that gives its carrier to the bands. A layer's band edges are calculated apart, in the same functional on a k-mesh, and lined up by the potential at its inner atoms. They are the bulk material's, and lack a thin layer's confinement, though a monolayer's are those of the lone sheet. A crystal's have r²SCAN's shift from spin–orbit coupling, which nothing else has, and a glass's lie in the tails of its bands. Against 10 measured levels of dangling bonds at Si and SiC under SiO₂, HSE06 was 0.58 eV off on average (28% of the gap). That failed our check, as it did no better between like cases than predicting no change. On Si its +1/0 levels were on average 0.31 eV too low (28%), and its 0/−1 levels 0.13 eV too high (12%). On SiC those of a C adatom over a second-layer C, which may not be the measured centre, were 2.01 eV too high (62%). Against 46 measured levels of main-group defects in bulk crystals, placed in the middle of such stacks' channels, HSE06 gave a value for 43, and was 0.13 eV off on average (7% of the gap). That missed our marks, but beat predicting no change between like cases. Against 24 measured levels of transition metals placed likewise, HSE06 was 0.18 eV off on average (13% of the gap). That passed our check. Against 9 measured levels in insulators, which are less surely assigned, HSE06 gave a value for 7, and was 0.54 eV off on average (8% of the insulator's calculated gap), mostly too low. That missed our marks, but beat predicting no change between like cases. Against 36 measured valence offsets at insulators, HSE06 was 0.73 eV off on average (36% of their size), mostly too low. That missed our marks, but beat predicting no change between like cases. HSE06's isotropic hyperfine couplings were a median of 22% from 9 measured ones. That missed our marks, but beat predicting no change between like cases. On SiO₂ on Si(001) (model 3): The disorder of so small a cell leaves a built-in field of about 0.5 V/nm in the film, in HSE06, which shifts its levels with depth."], "members": [{"member": "a dangling bond on Si, backed by three O, 3.6 Å into the amorphous SiO₂ from interface 2, Si(001) under SiO₂ (at H113)", "note": "In r²SCAN the search found a lower electronic state for charge −1, whose energy is given without a relaxation of its own. In charge 0 the atoms ended in different forms in HSE06 and r²SCAN, so part of their difference is one of structure.", "HSE06": 0.08, "HISS": 0.28, "TASK": -0.31, "r²SCAN": -0.27}, {"member": "a dangling bond on Si, backed by three Si (a centre of the Pb family), 0.9 Å into the Si from interface 1, Si(001) under SiO₂ (at H106)", "HSE06": -0.01, "HISS": 0.08, "TASK": -0.31, "r²SCAN": -0.15}, {"member": "a dangling bond on Si, backed by three Si (a model of the Pb1 centre), 1.1 Å into the Si from interface 1, Si(001) under SiO₂ (at H109)", "HSE06": 0.12, "HISS": 0.22, "TASK": -0.2, "r²SCAN": -0.14}, {"member": "a dangling bond on Si, backed by three Si, 0.9 Å into the Si from interface 2, Si(001) under SiO₂ (at H110)", "HSE06": -0.12, "HISS": -0.02, "TASK": -0.42, "r²SCAN": -0.3}, {"member": "a dangling bond on Si, backed by two Si and one O, 0.8 Å into the Si from interface 2, Si(001) under SiO₂ (at H111)", "HSE06": 0.55, "HISS": 0.68, "TASK": 0.33, "r²SCAN": 0.28}], "agreement": {"margin": 0.05, "HISS against HSE06": {"on_each_member's_sign": {"agree": 3, "disagree": 0, "too_close_to_tell": 2}, "on_each_pair's_order": {"agree": 9, "disagree": 0, "too_close_to_tell": 1}, "mean_difference": 0.124, "mean_absolute_difference_as_percent_of_the_mean_size": 70.5, "mean_absolute_difference_in_changes_between_members_as_percent_of_their_mean_size": 17.0}, "TASK against HSE06": {"on_each_member's_sign": {"agree": 2, "disagree": 2, "too_close_to_tell": 1}, "on_each_pair's_order": {"agree": 8, "disagree": 0, "too_close_to_tell": 2}, "mean_difference": -0.306, "mean_absolute_difference_as_percent_of_the_mean_size": 173.9, "mean_absolute_difference_in_changes_between_members_as_percent_of_their_mean_size": 24.5}, "r²SCAN against HSE06": {"on_each_member's_sign": {"agree": 2, "disagree": 2, "too_close_to_tell": 1}, "on_each_pair's_order": {"agree": 6, "disagree": 1, "too_close_to_tell": 3}, "mean_difference": -0.24, "mean_absolute_difference_as_percent_of_the_mean_size": 136.4, "mean_absolute_difference_in_changes_between_members_as_percent_of_their_mean_size": 34.7}}}, {"quantity": "the formation energy of charge +1, in eV, from the site with its H, with atoms exchanged with their elements and the Fermi level at the valence edge of Si", "methods_and_checks": ["Plane-wave PAW DFT, with waves that fade out about a cutoff of 510 eV and end at 561, the one k-point (¼, ¼, ¼) and 0.01 eV of Gaussian smearing. The meta-GGA r²SCAN and the screened hybrid HSE06 each relaxed all the atoms, at a fixed lattice. Each cell is a periodic stack of 200 to 350 atoms or so, and a charge's images are corrected for in a model of layered dielectrics. Each charge has the lowest form that a search found near that site with the charge kept at the defect. Where a level lies outside the stack's gap, one of its charges is only metastable, and may lie several eV over a form that gives its carrier to the bands. A layer's band edges are calculated apart, in the same functional on a k-mesh, and lined up by the potential at its inner atoms. They are the bulk material's, and lack a thin layer's confinement, though a monolayer's are those of the lone sheet. A crystal's have r²SCAN's shift from spin–orbit coupling, which nothing else has, and a glass's lie in the tails of its bands. Against 10 measured levels of dangling bonds at Si and SiC under SiO₂, HSE06 was 0.58 eV off on average (28% of the gap). That failed our check, as it did no better between like cases than predicting no change. On Si its +1/0 levels were on average 0.31 eV too low (28%), and its 0/−1 levels 0.13 eV too high (12%). On SiC those of a C adatom over a second-layer C, which may not be the measured centre, were 2.01 eV too high (62%). Against 46 measured levels of main-group defects in bulk crystals, placed in the middle of such stacks' channels, HSE06 gave a value for 43, and was 0.13 eV off on average (7% of the gap). That missed our marks, but beat predicting no change between like cases. Against 24 measured levels of transition metals placed likewise, HSE06 was 0.18 eV off on average (13% of the gap). That passed our check. Against 9 measured levels in insulators, which are less surely assigned, HSE06 gave a value for 7, and was 0.54 eV off on average (8% of the insulator's calculated gap), mostly too low. That missed our marks, but beat predicting no change between like cases. Against 36 measured valence offsets at insulators, HSE06 was 0.73 eV off on average (36% of their size), mostly too low. That missed our marks, but beat predicting no change between like cases. HSE06's isotropic hyperfine couplings were a median of 22% from 9 measured ones. That missed our marks, but beat predicting no change between like cases. On SiO₂ on Si(001) (model 3): The disorder of so small a cell leaves a built-in field of about 0.5 V/nm in the film, in HSE06, which shifts its levels with depth."], "members": [{"member": "a dangling bond on Si, backed by three O, 3.6 Å into the amorphous SiO₂ from interface 2, Si(001) under SiO₂ (at H113)", "note": "In r²SCAN the search found a lower electronic state for charge −1, whose energy is given without a relaxation of its own. In charge 0 the atoms ended in different forms in HSE06 and r²SCAN, so part of their difference is one of structure.", "HSE06": 1.89, "HISS": 1.76, "r²SCAN": 2.15}, {"member": "a dangling bond on Si, backed by three Si (a centre of the Pb family), 0.9 Å into the Si from interface 1, Si(001) under SiO₂ (at H106)", "HSE06": 1.18, "HISS": 1.16, "r²SCAN": 1.26}, {"member": "a dangling bond on Si, backed by three Si (a model of the Pb1 centre), 1.1 Å into the Si from interface 1, Si(001) under SiO₂ (at H109)", "HSE06": 0.93, "HISS": 0.9, "r²SCAN": 1.12}, {"member": "a dangling bond on Si, backed by three Si, 0.9 Å into the Si from interface 2, Si(001) under SiO₂ (at H110)", "HSE06": 1.22, "HISS": 1.19, "r²SCAN": 1.35}, {"member": "a dangling bond on Si, backed by two Si and one O, 0.8 Å into the Si from interface 2, Si(001) under SiO₂ (at H111)", "HSE06": 0.52, "HISS": 0.45, "r²SCAN": 0.75}], "agreement": {"margin": 0.05, "all methods": {"on_each_member's_sign": {"agree": 5, "disagree": 0}, "on_each_pair's_order": {"agree": 9, "disagree": 0, "too_close_to_tell": 1}}, "HISS against HSE06": {"on_each_member's_sign": {"agree": 5, "disagree": 0}, "on_each_pair's_order": {"agree": 9, "disagree": 0, "too_close_to_tell": 1}, "mean_difference": -0.056, "mean_absolute_difference_as_percent_of_the_mean_size": 4.9, "mean_absolute_difference_in_changes_between_members_as_percent_of_their_mean_size": 8.6}, "r²SCAN against HSE06": {"on_each_member's_sign": {"agree": 5, "disagree": 0}, "on_each_pair's_order": {"agree": 9, "disagree": 0, "too_close_to_tell": 1}, "mean_difference": 0.178, "mean_absolute_difference_as_percent_of_the_mean_size": 15.5, "mean_absolute_difference_in_changes_between_members_as_percent_of_their_mean_size": 15.2}}}]}